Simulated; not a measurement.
{"formula": "MgIr4Zn2Ge", "space_group": "P4/mmm", "property": "plasma frequency and Fermi velocity", "method": {"name": "r²SCAN", "program": "The DFT code and BoltzTraP2 26.3.1", "known_error": "In our tests on 28 metals, its plasma frequencies missed the measured ones by 13% in the median and were mostly too high, most of all in the magnets Fe and FeSn, at 1.7 and 2.6 times the measured."}, "notes": ["BoltzTraP2 interpolated the bands from 180 irreducible k-points. The sums over the Fermi surface are at 300 K, without spin–orbit coupling. The plasma frequency is Drude's, unscreened. All electrons are taken to have one mean free path λ, which isn't calculated. Correlations that make electrons heavier are left out."], "structure": {"cell": {"a": 4.269, "c": 6.068}, "sites": [["Mg", "1a", 0, 0, 0], ["Ir", "4i", 0, 0.5, 0.26], ["Zn", "1b", 0, 0, 0.5], ["Zn", "1c", 0.5, 0.5, 0], ["Ge", "1d", 0.5, 0.5, 0.5]], "relaxed_in": "r²SCAN", "starting_structure": "a calculated one from the Open Quantum Materials Database"}, "values": {"plasma_frequency_eV": 6.54, "rms_fermi_velocity_1e5_m_per_s": 10.1, "resistivity_times_mean_free_path_1e-16_ohm_m2": 11.8, "lowest_plasma_frequency_eV": 6.07, "highest_plasma_frequency_eV": 6.77, "resistivity_times_mean_free_path_along_best_axis_1e-16_ohm_m2": 11.0, "resistivity_times_mean_free_path_along_worst_axis_1e-16_ohm_m2": 13.8}, "ground_state": {"method": "r²SCAN", "program": "dft", "energy_above_hull_meV_per_atom": 5, "magnetic_order": "none"}, "notes_on_the_results": {"notes": ["The plasma frequency is 6.77 eV in the ab plane and 6.07 along c, with a root mean square of 6.54. On their own k-mesh, these sums have 0.22 states per eV and atom at the Fermi level.", "The resistivity times λ is 11.0 × 10⁻¹⁶ Ω m² in the ab plane and 13.8 along c, with a harmonic mean of 11.8."]}, "run_times": {"this_property": ["r²SCAN single point with band energies, 2 runs (8 atoms, 392 k-points): 12 s (bands at 75 k-points) and 19 s (bands at 180 k-points) on 4 vCPUs (AMD EPYC).", "r²SCAN single point with band energies (8 atoms, 392 k-points, bands at 320 k-points): 11 s on 16 vCPUs (AMD EPYC).", "BoltzTraP2, band interpolation and Boltzmann transport, 2 runs (8 atoms, 6 bands): 16 s (180 irreducible k-points) and 17 s (75 irreducible k-points) on 4 vCPUs (Intel Xeon).", "Together these used 7.2 vCPU-minutes."]}}